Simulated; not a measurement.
{"formula": "Nb5B2S2", "space_group": "Cmce", "property": "optical response and colour of a metal", "method": {"name": "r²SCAN", "program": "dft", "known_error": "In our tests on 21 metals, its reflectance near 633 nm missed the measured one by 4 percentage points in the median, but by 19 to 28 in copper, TiN and AuAl₂, and in an earlier test by 38 in VN."}, "notes": ["The spectrum is that of independent particles, without local fields or spin–orbit coupling. The free electrons' damping isn't calculated, but taken as 0.1 eV. The transitions between bands are smeared by 0.1 eV, and their lifetimes, which would smooth peaks and dips, are left out.", "A reflectance is a flat surface's at normal incidence, and the colour is that of its mirror reflection in daylight. They and ε are means over polarisations. The film is free-standing and has that mean ε, and the sunlight is AM1.5G. The sphere is far smaller than the wavelength, and a value for a range is a mean over photon energy.", "The lowest plasmon is taken as the first energy at which ε₁ rises through zero with an ε₂ under 2, or under 5 if that zero is sharp. The strongest peak of energy loss can lie far higher. Over 8 eV ε₁ often grazes zero, so the plasmon can be many eV wide, and another zero could have counted. Its energy hasn't been tested against measurement."], "values": {"unscreened_plasma_energy_of_free_electrons_eV": 3.48, "least_unscreened_plasma_energy_over_polarisations_eV": 2.56, "polarisation_of_plasmon_and_onset": "along c", "lowest_plasmon_eV": 22.35, "interband_onset_eV": null, "reflectance_percent": {"450 nm": 52, "550 nm": 50, "633 nm": 52, "650 nm": 52}, "permittivity_at_633_nm": {"ε1": 2.8, "ε2": 20}, "interband_ε2": {"0.5 eV": 82, "0.75 eV": 62, "1 eV": 42, "1.25 eV": 29, "1.5 eV": 25, "2 eV": 20, "3 eV": 18, "5 eV": 11}, "colour_CIELAB": {"L*": 76, "a*": 2, "b*": -1, "C*": 2}, "sunlight_absorbed_by_an_opaque_piece_percent": 42, "daylight_through_a_10_nm_film_percent": 23, "width_of_hyperbolic_range_eV": 0.0, "absorption_of_a_small_sphere_in_water_um2_per_um3": {"400 to 700 nm": 12, "700 to 1350 nm": 5.2}, "mean_interband_ε2_from_800_to_2500_nm": 45}, "structure": {"cell": {"a": 12.896, "b": 6.25, "c": 6.231}, "sites": [["Nb", "4a", 0, 0, 0], ["Nb", "16g", 0.1235, 0.1719, 0.3272], ["B", "8f", 0, 0.1078, 0.6089], ["S", "8d", 0.2086, 0, 0]], "relaxed_in": "r²SCAN", "starting_structure": "a calculated one from the Alexandria database"}, "ground_state": {"method": "r²SCAN", "program": "dft", "energy_above_hull_meV_per_atom": 98, "magnetic_order": "none"}, "notes_on_the_results": {"notes": ["The free electrons' plasma energy is 3.48 eV (2.6 along a, 3.6 along b and 4.1 along c). The plasmon is given for light polarised along c, where the crystal conducts best. That polarisation's ε₁ first rises through zero at 1.63 eV, but with an ε₂ of 21 that is too damped to count as a plasmon. The lowest zero that is sharp, or has little loss, is the plasmon at 22.35 eV.", "For light polarised along c, the ε₂ of the transitions between bands is already over 1 at 0.3 eV, the lowest energy that is looked at, so no onset is given. A clear window, in which it stays under 1 just above the plasmon, is looked for only where the plasmon lies under 5 eV.", "At 633 nm, by axis, ε is 4.8 + 18i along a, 3.9 + 21i along b and −0.27 + 21i along c. Depending on the polarisation, it reflects 48% along a, 52% along b and 55% along c, a contrast of 7 points.", "The absorption of a small sphere of it in water has no strong, clear peak between 0.5 and 5 eV, but rises to 43 μm² per μm³ by 5 eV. The sphere's plasmon needs ε₁ near −3.5 and a small ε₂.", "From 2.83 eV to 4.14 eV, ε₁ is negative for one polarisation and positive for another, and that is the widest of several such stretches. But to count as hyperbolic it has to be larger in size than ε₂ in both, and no such range is 0.05 eV wide. Within that stretch it comes nearest at 3.20 eV, where ε is 2.5 + 17i along a, −1.7 + 17i along b and 0.97 + 14i along c."]}, "run_times": {"this_property": ["r²SCAN single point with independent-particle optics (18 atoms, 256 k-points, 214 bands, k·p interpolation between the k-points): 57 s on 16 vCPUs (AMD EPYC)."]}}